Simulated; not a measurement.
{"formula": "Tm2CdGe2", "space_group": "P4/mbm", "property": "Seebeck coefficient against doping and temperature", "of": {"carriers": "holes"}, "method": {"name": "Boltzmann equation at a constant relaxation time, on r²SCAN's bands with spin–orbit coupling", "program": "VASP 6.6.1 and BoltzTraP2 26.3.1", "known_error": "In our tests on six undoped semimetals at 300 K, it had the wrong sign in four, and missed the measured coefficients by 9 to 177 μV/K. In later tests with our DFT code on ScAs and WSi₂, whose bands overlap by over 1 eV, it had the right signs, and missed their small coefficients by up to 7 μV/K. Our only test on a doped crystal whose bands overlap by over 0.1 eV in r²SCAN was Cu₃SbSe₄, which is really a semiconductor, and there it missed measured coefficients by up to 340 μV/K."}, "notes": ["The bands are VASP's, with its own PAW files, since our DFT code can't give spin–orbit coupling with the PAW files that we made to hold 4f in the core. So their gap without the coupling can differ from the ground state's.", "Each mass is that of one parabolic band with as many holes and the same conductivity or Seebeck coefficient. Those are of the holes alone, and count the undoped crystal's own among them.", "The values without an axis are for grains of all orientations side by side.", "While one sign of carrier conducts, the coefficient depends on how the relaxation time changes with energy, and not on its length. The second set of values has scattering in proportion to the density of states, which in doped crystals missed measurements by more, nearly always falling short, and sometimes had the wrong sign. Among undoped semimetals it had the measured sign in CoSi, NbP, NbAs, TaAs and ScAs, but on r²SCAN's bands not in Fe₂VAl.", "Doping only moves the Fermi level in the static crystal's bands, which is crude at 10²¹ per cm³. Phonon drag and polarons are left out, and whether the crystal can be so doped or so heated isn't calculated.", "The remaining notes are on the crystal's structure and ground state.", "Tm is calculated as trivalent, with its 4f electrons held in the core, so their moment and levels are left out. Its PAW file is pslibrary's, regenerated with an added f projector that was set by agreement with VASP."], "caution": "Some of these results are doubtful; see the notes after them.", "values": {"net_doping_per_cm3": [1e+18, 1e+19, 1e+20, 1e+21], "seebeck_coefficient_microvolt_per_K": {"300 K": [0, 0, -1, 1], "600 K": [3, 3, 2, 4], "900 K": [7, 7, 7, 8]}, "seebeck_coefficient_with_scattering_by_density_of_states_microvolt_per_K": {"300 K": [-3, -3, -3, 0], "600 K": [0, 0, 0, 4], "900 K": [4, 4, 4, 8]}, "seebeck_coefficient_by_axis_microvolt_per_K": {"a": {"300 K": [6, 6, 6, 9], "600 K": [16, 16, 16, 18], "900 K": [26, 26, 26, 27]}, "c": {"300 K": [-10, -10, -10, -12], "600 K": [-15, -15, -16, -20], "900 K": [-19, -19, -19, -24]}}, "conductivity_over_relaxation_time_1e18_per_ohm_m_s": {"300 K": [200, 200, 200, 200], "600 K": [200, 200, 200, 200], "900 K": [200, 200, 200, 200]}, "conductivity_over_relaxation_time_by_axis_1e18_per_ohm_m_s": {"a": {"300 K": [170, 170, 170, 180], "600 K": [170, 170, 170, 180], "900 K": [170, 170, 170, 190]}, "c": {"300 K": [250, 250, 250, 220], "600 K": [250, 250, 250, 220], "900 K": [240, 240, 240, 220]}}, "undoped_seebeck_coefficient_microvolt_per_K": {"300 K": 0, "600 K": 3, "900 K": 7}, "undoped_seebeck_coefficient_with_scattering_by_density_of_states_microvolt_per_K": {"300 K": -3, "600 K": 0, "900 K": 4}, "undoped_seebeck_coefficient_by_axis_microvolt_per_K": {"a": {"300 K": 6, "600 K": 16, "900 K": 26}, "c": {"300 K": -10, "600 K": -15, "900 K": -19}}, "undoped_conductivity_over_relaxation_time_1e18_per_ohm_m_s": {"300 K": 200, "600 K": 200, "900 K": 200}, "undoped_conductivity_over_relaxation_time_by_axis_1e18_per_ohm_m_s": {"a": {"300 K": 170, "600 K": 170, "900 K": 170}, "c": {"300 K": 250, "600 K": 250, "900 K": 240}}, "undoped_carriers_of_each_sign_per_cm3": {"300 K": 1.3e+21, "600 K": 1.4e+21, "900 K": 1.4e+21}, "fermi_level_below_the_valence_band_top_eV": {"300 K": [0.99, 0.99, 1.0, 1.07], "600 K": [0.99, 0.99, 1.0, 1.07], "900 K": [0.99, 0.99, 1.0, 1.07]}, "conductivity_mass_in_electron_masses": {"300 K": [0.32, 0.32, 0.32, 0.37], "600 K": [0.32, 0.32, 0.33, 0.37], "900 K": [0.34, 0.34, 0.34, 0.39]}, "seebeck_mass_in_electron_masses": {"300 K": [0.56, 0.56, 0.57, 0.78], "600 K": [0.64, 0.65, 0.66, 0.79], "900 K": [0.7, 0.7, 0.71, 0.79]}, "highest_power_factor_over_relaxation_time_1e10_W_per_m_K2_s": {"300 K": 0.014, "600 K": 0.27, "900 K": 1.4}, "doping_at_that_power_factor_per_cm3": {"300 K": 1e+21, "600 K": 1e+21, "900 K": 1e+21}, "seebeck_coefficient_at_that_power_factor_microvolt_per_K": {"300 K": 1, "600 K": 4, "900 K": 8}, "overlap_of_these_bands_eV": 1.35}, "structure": {"cell": {"a": 7.195, "c": 4.122}, "sites": [["Tm", "4g", 0.178, 0.678, 0], ["Cd", "2b", 0, 0, 0.5], ["Ge", "4h", 0.3779, 0.8779, 0.5]], "relaxed_in": "r²SCAN", "starting_structure": "a calculated one from the Materials Project"}, "ground_state": {"method": "r²SCAN", "program": "our DFT code", "energy_above_hull_meV_per_atom": 0, "magnetic_order_without_4f_moments": "none"}, "notes_on_the_results": {"notes": ["The undoped crystal's own electrons and holes change the coefficient by 10 μV/K or more up to 10²¹ per cm³ at 300 K, up to 10²¹ at 600 K and up to 10²¹ at 900 K, and the second set's often at heavier doping and lower temperature too. Those values, of which some even have their sign reversed, hang on the overlap, and on giving electrons and holes the same relaxation time. r²SCAN can close a real gap. In our DFT code and without spin–orbit coupling, HSE06 gives these bands no gap.", "The bands have an overlap of 1.35 eV, against an overlap of 1.30 eV without spin–orbit coupling. A narrow gap or an overlap can change much with the method, and these results with it. The 4f electrons of Tm are held in the core. That leaves out their moments, which would scatter the carriers, and their levels, which may lie in the gap and trap them.", "Within 0.3 eV of their top, the valence bands have maxima at Z (one valley). Valleys with a barrier of under 15 meV between them count as one.", "BoltzTraP2 interpolated the bands from 675 k-points that symmetry leaves distinct, and misses further points in and around the overlap by about 6 meV.", "If the real crystal has a gap, even HSE06 may leave it too narrow or closed, since the structure was relaxed without one, which can move the bonds that set it.", "The undoped values hang on the overlap, and the coefficient above all on the assumption that electrons and holes have the same relaxation time.", "The highest power factor is sought among the dopings of 10¹⁷ to 10²¹ per cm³ that give the coefficient the carriers' own sign, and leave the Fermi level within 0.5 eV of the overlap. At 300, 600 and 900 K it is still rising at one of those limits. At 300, 600 and 900 K its coefficient is under 100 μV/K in size, so the carriers' own conduction of heat would leave a poor thermoelectric."]}, "run_times": {"this_property": ["VASP, r²SCAN single point, 2 runs (10 atoms): 52 s (24 k-points, light settings) and 3.8 min (216 k-points) on 4 vCPUs.", "VASP, r²SCAN single point with band energies (10 atoms, 216 k-points, bands at 77 k-points): 3.0 min on 16 vCPUs (AMD EPYC).", "VASP, r²SCAN+SOC single point with band energies, 4 runs (10 atoms, 224 k-points): from 21 min (bands at 30 k-points) to 65 min (bands at 262 k-points) on 16 vCPUs, summing to 3.3 h.", "BoltzTraP2, band interpolation and Boltzmann transport (10 atoms, 13 bands, 675 irreducible k-points): 17 s on 4 vCPUs (AMD EPYC).", "BoltzTraP2, band interpolation and search for valleys (10 atoms, 13 bands, 675 irreducible k-points): 14 s on 4 vCPUs (AMD EPYC).", "Together these used 54 vCPU-hours."]}}